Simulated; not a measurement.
{"formula": "Ba3GeO", "space_group": "I4/mcm", "property": "phonon spectrum", "method": {"name": "harmonic phonons by finite displacements in r²SCAN+rVV10", "program": "Our DFT code for the forces and phonopy 4.13 for the interpolation, with our own scripts for the force constants and sums", "known_error": "In our tests of r²SCAN, 11 of 136 crystals with a measured structure had an imaginary mode, and in 7 crystals whose lowest mode was at 20i to 73i cm⁻¹, VASP's lay within 9 cm⁻¹ of it."}, "notes": ["The force constants are from frozen waves at 4 distinct wavevectors, on a superlattice that is at least 15 Å across. The softest waves were calculated again with more k-points.", "The band gap in r²SCAN+rVV10 is too small for Born charges, so the LO–TO splitting is left out near Γ, and the top of each band of modes may be too low. So may the highest frequency, and any gap between the bands may be too wide or not be real.", "The zone's boundary is listed only where a wave doubles the cell.", "The dispersion's lines are in the reciprocal axes of the conventional cell, and run from Γ up to the wave that doubles the primitive cell. A point with * is interpolated, which is least sure for the lowest branches, and can make a real mode imaginary. Without the LO–TO splitting, its longitudinal modes may be too low at ζ = 0, and any interpolated point is less sure.", "A negative frequency is an imaginary one.", "Wavevectors q are in the reciprocal axes of the conventional cell."], "caution": "Some of these results are doubtful; see the notes after them.", "values": {"has_imaginary_modes": true, "most_imaginary_frequency_cm-1": -26, "most_imaginary_at": "Γ", "highest_frequency_cm-1": 327, "optical_frequencies_at_gamma_cm-1": [-26, -26, 44, 44, 57, 58, 70, 71, 84, 84, 87, 87, 92, 97, 99, 99, 115, 115, 116, 122, 163, 188, 188, 200, 296, 296, 321], "frequencies_at_zone_boundary_cm-1": {"q = (1/2, 1/2, 0)": [-21, 26, 30, 56, 57, 58, 60, 62, 68, 75, 80, 86, 91, 92, 93, 97, 98, 100, 102, 111, 112, 124, 133, 148, 192, 202, 207, 291, 306, 315], "q = (1/2, 0, 1/2)": [22, 22, 26, 26, 45, 45, 69, 69, 72, 72, 77, 77, 92, 92, 95, 95, 98, 98, 109, 109, 120, 120, 138, 138, 249, 249, 256, 256, 277, 277], "q = (0, 0, 1)": [32, 32, 42, 42, 47, 47, 58, 58, 59, 59, 72, 91, 95, 96, 96, 96, 96, 107, 112, 115, 115, 115, 140, 146, 197, 197, 211, 286, 286, 327]}, "dispersion_cm-1": {"(ζ, 0, 0)": {"ζ = 0": [-26, -26, 0, 0, 0, 44, 44, 57, 58, 70, 71, 84, 84, 87, 87, 91, 97, 99, 99, 115, 115, 116, 122, 163, 188, 188, 200, 296, 296, 321], "ζ = 1/2*": [-4, 32, 36, 40, 41, 47, 53, 56, 69, 78, 79, 82, 91, 93, 96, 97, 103, 106, 107, 109, 111, 122, 127, 148, 212, 248, 250, 256, 262, 324], "ζ = 1": [32, 32, 42, 42, 47, 47, 58, 58, 59, 59, 72, 91, 95, 96, 96, 96, 96, 107, 112, 115, 115, 115, 140, 146, 197, 197, 211, 286, 286, 327]}, "(ζ, ζ, 0)": {"ζ = 0": [-26, -26, 0, 0, 0, 44, 44, 57, 58, 70, 71, 84, 84, 87, 87, 91, 97, 99, 99, 115, 115, 116, 122, 163, 188, 188, 200, 296, 296, 321], "ζ = 1/12*": [-26, -23, 10, 13, 19, 43, 45, 56, 60, 70, 73, 85, 87, 88, 88, 92, 97, 98, 100, 113, 114, 116, 123, 162, 188, 198, 201, 291, 297, 321], "ζ = 1/4*": [-24, 22, 24, 26, 41, 50, 54, 56, 67, 72, 82, 88, 91, 91, 92, 95, 95, 105, 106, 109, 111, 114, 129, 155, 192, 206, 253, 256, 298, 320], "ζ = 1/2": [-21, 26, 30, 56, 57, 58, 60, 62, 68, 75, 80, 86, 91, 92, 93, 97, 98, 100, 102, 111, 112, 124, 133, 148, 192, 202, 207, 291, 306, 315]}, "(0, 0, ζ)": {"ζ = 0": [-26, -26, 0, 0, 0, 44, 44, 57, 58, 70, 71, 84, 84, 87, 87, 91, 97, 99, 99, 115, 115, 116, 122, 163, 188, 188, 200, 296, 296, 321], "ζ = 1/2*": [12, 12, 24, 24, 48, 50, 50, 51, 54, 72, 75, 75, 83, 94, 94, 96, 96, 106, 115, 115, 115, 119, 125, 151, 193, 193, 271, 272, 291, 291], "ζ = 1": [32, 32, 42, 42, 47, 47, 58, 58, 59, 59, 72, 91, 95, 96, 96, 96, 96, 107, 112, 115, 115, 115, 140, 146, 197, 197, 211, 286, 286, 327]}}, "density_of_states": {"bin_width_cm-1": 20, "percent_of_modes": [2, 9, 13, 11, 21, 15, 6, 3, 0, 1, 4, 3, 2, 3, 5, 2, 1], "percent_imaginary": 1.6}, "mean_frequency_cm-1": null, "zero_point_energy_meV_per_atom": null, "vibrational_entropy_J_per_K_mol_atoms": null, "isochoric_heat_capacity_J_per_K_mol_atoms": null}, "structure": {"cell": {"a": 7.524, "c": 10.747}, "sites": [["Ba", "4a", 0, 0, 0.25], ["Ba", "8h", 0.1987, 0.6987, 0], ["Ge", "4b", 0, 0.5, 0.25], ["O", "4c", 0, 0, 0]], "relaxed_in": "r²SCAN+rVV10", "starting_structure": "a calculated one from the Open Quantum Materials Database"}, "ground_state": {"method": "r²SCAN+rVV10", "program": "our DFT code", "energy_above_hull_meV_per_atom": 9, "magnetic_order": "none"}, "notes_on_the_results": {"notes": ["With so small a gap the electrons are smeared by 0.15 eV, as a metal's are, which can put some of them across it.", "There are imaginary modes at 2 of the 4 wavevectors that were calculated. The lowest calculated mode is 26i cm⁻¹ at Γ. It has 97% of its kinetic energy on Ba. Ba moves furthest. So the crystal would distort at 0 K, unless zero-point motion prevents it. Heat can make such a structure stable, which harmonic phonons can't show.", "The sums over the modes don't count as values, since they need every mode to be real. With every imaginary mode, which is 1.6% of all, taken as a real one of the same size, the sums over the zone give a mean frequency of 115 cm⁻¹, a zero-point energy of 21.5 meV per atom, and at 298 K an entropy of 45.9 and a heat capacity of 24.1 J/(K·mol of atoms). The lowest gap in the spectrum runs from 163 to 188 cm⁻¹.", "The remaining notes are on the crystal's structure and ground state.", "The crystal lies 9 meV per atom above another structure of this formula, one from the Materials Project in space group Pnma.", "In r²SCAN+rVV10, a gap as narrow as this crystal's is often half the real one, or less."]}, "run_times": {"this_property": ["Our DFT code, r²SCAN+rVV10 single point, 23 runs: from 17 s (10 atoms, 8×8×8 k-mesh) to 3.3 min (20 atoms, 256 k-points) on 16 vCPUs (AMD EPYC), summing to 36 min.", "Our DFT code, r²SCAN+rVV10 single point, 26 runs: from 52 s (20 atoms, 256 k-points) to 9.2 min (20 atoms, 768 k-points) on 16 vCPUs, summing to 2.1 h.", "phonopy, phonon spectrum and thermal properties from given force constants (10 atoms): 2 s on 4 vCPUs (AMD EPYC).", "phonopy, phonon density of states from given force constants (10 atoms): 1 s on 4 vCPUs (AMD EPYC).", "phonopy, phonon dispersion from given force constants (10 atoms): 1 s on 4 vCPUs (AMD EPYC).", "Together these used 43 vCPU-hours."]}}